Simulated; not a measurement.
{"formula": "Gd3Al5O12", "space_group": "Ia-3d", "property": "surface energy and band edges", "of": {"face": "(1 0 0)", "terminations": ["half a plane of GdAl, with 2 O at 0.28 Å beneath it as cut", "half a plane of GdAl, with 2 O at 0.28 Å beneath it as cut"]}, "method": {"name": "r²SCAN on a slab", "program": "dft"}, "notes": ["The cut leaves half of one plane on each side, and a face that ends in a whole plane can have very different values.", "The cut breaks 10.9 Gd–O (2.34 to 2.48 Å) and 8.2 Al–O (1.77 to 1.93 Å) bonds per nm², for the two new faces together.", "The slab's two sides end in the same planes, but their atoms may lie differently, so its energy and stress are their means, and any pair of numbers has one for each.", "The slab is bare and stoichiometric. A learned potential (PET-OMat, with Tb for Gd) chose its cut.", "The remaining notes are on the crystal's structure and ground state.", "The gap in r²SCAN is typically 20 to 30% too narrow, by our tests.", "r²SCAN can choose the wrong magnetic order, or give one to a crystal that really has none."], "caution": "Some of these results are doubtful; see the notes after them.", "structure": {"cell": {"a": 12.107}, "sites": [["Gd", "24c", 0.125, 0, 0.25], ["Al", "16a", 0, 0, 0], ["Al", "24d", 0.375, 0, 0.25], ["O", "96h", 0.0317, 0.049, 0.6483]], "relaxed_in": "r²SCAN", "starting_structure": "a calculated one from the Materials Project", "slab": {"atoms": 240, "thickness_A": 18.2, "surface_cell": {"a": 12.11, "b": 12.11, "gamma": 90.0}}}, "values": {"mean_surface_energy_J_per_m2": null, "ionisation_energy_eV": null, "electron_affinity_eV": null}, "ground_state": {"method": "r²SCAN", "program": "dft", "energy_above_hull_meV_per_atom": 0, "magnetic_order": "antiferromagnetic", "kind_of_order_is_decided_in_this_method": false}, "notes_on_the_results": {"notes": ["As cut, the slab has an electric field inside, from a polar cut or from charge that passes between its sides, and it wasn't relaxed. Another termination of this face needn't have one. Such a field tilts a slab's levels, and makes its energy depend on its thickness. So its figures are unreliable, and none is given as a value.", "The remaining notes are on the crystal's structure and ground state.", "The magnetic order is undecided, since the lowest states are too close to rank with confidence.", "The gap depends on the order: in r²SCAN and on the same k-points, another state, with a net moment of 7.0 μB per formula unit, has a gap that is 0.13 eV narrower."], "on_the_method": {"known_error": "None applies, since it gives no value."}}, "run_times": {"this_property": ["The learned potential PET-OMat, first guess at the structure, which DFT may not use (80 atoms): 14 s on 4 vCPUs (AMD EPYC).", "The learned potential PET-OMat, screening and relaxations of candidate slabs, 4 runs: from 8 s (at most 96 atoms) to 6.3 min (at most 200 atoms, 1 face) on 16 vCPUs, summing to 12 min.", "r²SCAN single point, 8 runs (spin-polarised): from 52 s (80 atoms, 12 k-points) to 11 min (240 atoms, 4 k-points, cell with vacuum) on 16 vCPUs (AMD EPYC), summing to 40 min.", "r²SCAN single point, 5 runs (spin-polarised): from 8.0 min (80 atoms, 288 k-points) to 83 min (240 atoms, 36 k-points, cell with vacuum) on 32 vCPUs, summing to 3.1 h.", "r²SCAN relaxation in a fixed cell, 2 runs (4 k-points, spin-polarised, cell with vacuum): 12 min (160 atoms, 21 steps) and 12 min (240 atoms, 7 steps) on 16 vCPUs (AMD EPYC).", "r²SCAN single point with band energies, 2 runs (spin-polarised): 28 s (80 atoms, 2×2×2 k-mesh, bands at 1 k-point) and 18 min (240 atoms, 4 k-points, bands at 14 k-points, cell with vacuum) on 16 vCPUs (AMD EPYC).", "HSE06 single point with band energies (80 atoms, 2×2×2 k-mesh, bands at 1 k-point, spin-polarised): 2.2 min on 32 vCPUs (Intel Xeon).", "HSE06 single point (160 atoms, 4 k-points, spin-polarised, cell with vacuum): 9.2 h on 32 vCPUs (Intel Xeon).", "Together these used 422 vCPU-hours.", "These runs were for 4 cuts of its faces together."]}}